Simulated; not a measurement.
{"subject": "Diffusion of one Ru adatom on Ru(0001) with Ti in a quarter of its top layer", "series": ["Adatoms on Ru(0001) with Ti in a quarter of its top layer, in which the adatom changes", "Ru adatoms on Ru(0001), with a solute in a quarter of its top layer, in which the solute changes"], "substrate": "The cell has Ru₆₀Ti₄ and one adatom, in 10.79 × 10.79 Å at 60°, and is 21.9 Å high. It was cut from the hcp crystal (a = 2.697 Å in r²SCAN+rVV10, and r²SCAN+rVV10's c/a of 1.577), with close-packed rows along x, and its lowest 32 atoms are held. The added element's arrangement is a chosen model, p(2×2), and wasn't compared with others, such as mixed, clustered or misfitted ones. The clean slab was relaxed in each semilocal method, also from one random shake, which found nothing lower by over 0.02 eV. No other reconstruction was tried, whatever the real face does.", "method": {"r²SCAN+rVV10": "Plane-wave PAW in the DFT code, with a cutoff of 450 eV (the middle of a smooth one), 3 × 3 k-points centred on Γ, Gaussian smearing of 0.15 eV extrapolated to zero, and a dipole correction. Spin is collinear, with a free moment. Each site and saddle is converged to 0.03 eV/Å on DFT's own forces, and each saddle's DFT curvature along its path is negative or nearly zero, unless a doubt says otherwise. Forces had an SCF tolerance of 1e-6 eV an atom, which is looser than the default. Each energy had the default, and the program's search for lower electronic states.", "PBEsol": "Converged in the same way at its own lattice constant (-0.2%), with a cutoff of 420 eV. Its points began at r²SCAN+rVV10's, and it had no search of its own for other sites or paths.", "RPBE": "Converged in the same way at its own lattice constant (+1.4%), with a cutoff of 420 eV. Its points began at r²SCAN+rVV10's, and it had no search of its own for other sites or paths.", "search": "The learned potential PET-MAD-S v1.6.0 and then PET-OMAD-S v1.0.0, corrected to this case's 15 r²SCAN+rVV10 points, proposed the structures. From 9 unlike places it found 3 sites and traced 1 path between sites, and 5 exchanges with one surface atom, of which DFT followed the lowest if it came within about 0.6 eV of the hops. Every energy here is DFT's, but which sites a saddle joins, and the stability of each point in other directions, rest on that corrected potential. An exchange that DFT didn't follow can still end far below the adatom's lowest site.", "left_out": "The energies have no zero-point or thermal part, and no spin–orbit coupling. The cell is neutral, and the surface has no defects but those named."}, "known_errors": ["No measurement on a strained, capped, alloyed or partly covered metal was compared. Against 87 measured barriers on flat faces, mostly of metals, r²SCAN+rVV10's median error is 26% (0.08 eV), more often too high than too low, which misses our mark of 20%. Between cases that share an adatom or a substrate and differ by over 0.1 eV, it has the right order in 169 of 186 pairs, with a mean error of 47% of the mean difference. The measurements have errors too, and those of different laboratories sometimes differ severalfold. On the 67 that all three have, the median errors are 25% in r²SCAN+rVV10, 26% in PBEsol and 19% in RPBE.", "Against 26 measured adsorption energies of metal atoms, nearly all on metals, r²SCAN+rVV10's median error is 26% (0.53 eV; always guessing the measured median gives 15%), and it binds too strongly in 21. That misses our mark of 10%.", "A harder search from other starts, begun on another potential, was made for 24 random cases of this sort. It changed none of 31 barriers by over 0.03 eV, and 2 more had a value in only one of the searches. Rearranged structures are only met by chance, and it met one over 0.1 eV below the usual search's lowest in 1 of those cases. In one its lowest site was 1.6 eV (20%) higher.", "In 15 random cases on flat metals, two more layers with a finer k-mesh and more vacuum changed barriers by a mean of 0.01 eV (2% of their mean size) and at most 0.03 eV, and adsorption energies by a mean of 0.04 eV (1% or less of their mean size) and at most 0.14 eV. In 1 case the larger cell gave no barrier. In one more the two cells' lowest sites were unlike structures, 2.8 eV apart.", "In 11 random cases on flat metals, a wider cell changed barriers by a mean of 0.01 eV (3% of their mean size) and at most 0.07 eV, and adsorption energies by a mean of 0.04 eV (1% of their mean size) and at most 0.11 eV. In one more the two cells' lowest sites were unlike structures, 1.1 eV apart."], "meanings": "An adsorption energy is from the clean slab and the free atom, and is negative where the atom binds. A barrier for hopping is the highest saddle on the lowest route that was found from the adatom's lowest site to a copy of it, less that site's energy. A structure counts as rearranged, and not as a site, if an atom of the slab has left its place, or if the adatom lies over 2 Å below where it would touch the slab from above (by covalent radii).", "energies_eV": {"barrier for hopping, in the easiest direction": {"r²SCAN+rVV10": 0.701, "PBEsol": 0.732, "RPBE": 0.645}, "adsorption energy": {"r²SCAN+rVV10": -5.684, "PBEsol": -6.687, "RPBE": -5.202}}, "agreement_between_methods": ["The barrier for hopping spans 0.087 eV among these 3 methods, or 13% of their mean size.", "The adsorption energy spans 1.485 eV among these 3 methods, or 25% of their mean size.", "They agree on the sign of each energy that more than one of them gives."], "rates_per_second": {"about": "At 25, 100, 250 and 400 °C, for crossing one copy of that saddle from the site that its barrier counts from, by transition-state theory with no tunnelling or recrossing. Every method takes r²SCAN+rVV10's prefactors, which treat the adatom alone, on a held slab, as a quantum harmonic oscillator. The prefactors haven't been checked against measurements, and an error of 0.1 eV in a barrier changes a rate 49-fold at 25 °C and 5.6-fold at 400 °C.", "hopping, in the easiest direction": {"prefactor": "4.0e12, 3.9e12, 3.9e12, 3.9e12 (from vibrations of 3.4, 3.4 and 5.1 THz at the site, and 2.8 and 5.4 THz across the saddle)", "r²SCAN+rVV10": "5.6e0, 1.3e3, 6.9e5, 2.2e7", "PBEsol": "1.7e0, 5.1e2, 3.5e5, 1.3e7", "RPBE": "5.0e1, 7.7e3, 2.4e6, 5.8e7", "fastest_over_slowest": "30, 15, 6.9, 4.5"}}, "routes_in_r²SCAN+rVV10": {"barrier for hopping, in the easiest direction": "Routes of this height span the whole plane. On the corrected potential one of them has 2 moves, of 2.7 and 2.7 Å, and advances by (-2.7, -4.7) Å."}, "sites_and_saddles_in_r²SCAN+rVV10": {"lowest site": {"place": "an hcp hollow (above an atom of the second layer)", "nearest_neighbours_A": "3 Ru at 2.37", "height_over_the_clean_slab's_outermost_atom_A": 1.63, "most_displaced_atom_of_the_slab": "Ru, by 0.12 Å", "adatom's_Bader_charge_e": -0.18, "adatom's_Hirshfeld_moment_muB": 0.74, "cell's_moment_muB": 0.55, "change_in_the_work_function_eV": -0.38, "atoms_around_the_adatom_A": "Ru 0.00 0.00 0.00; Ru 0.00 1.66 -1.70; Ru -1.43 -0.83 -1.70; Ru 1.43 -0.83 -1.70; Ti -2.70 1.56 -1.61; Ti 2.70 1.56 -1.61; Ti 0.00 -3.12 -1.61; Ru 0.00 0.00 -3.83"}, "saddle of the hop": {"energy_over_the_lowest_site_eV": 0.701, "place": "0.4 Å from a bridge", "nearest_neighbours_A": "1 Ti at 2.30, 1 Ru at 2.34, 1 Ru at 2.63", "height_over_the_clean_slab's_outermost_atom_A": 1.73, "most_displaced_atom_of_the_slab": "Ti, by 0.14 Å", "adatom's_Bader_charge_e": -0.32, "adatom's_Hirshfeld_moment_muB": 1.01, "cell's_moment_muB": 1.03, "change_in_the_work_function_eV": -0.3, "adatom's_rough_share_of_the_motion_along_the_path": 0.9, "atoms_around_the_adatom_A": "Ru 0.00 0.00 0.00; Ti -1.10 1.13 -1.68; Ru 0.36 -1.36 -1.87; Ru 1.63 1.03 -1.79; Ru -2.35 -1.28 -1.82; Ru 3.03 -1.30 -1.87; Ru 0.35 3.40 -1.86; Ru -1.01 -0.52 -3.95"}, "other site 1": {"energy_over_the_lowest_site_eV": 0.284, "place": "an hcp hollow (above an atom of the second layer)", "nearest_neighbours_A": "1 Ti at 2.33, 2 Ru at 2.38", "height_over_the_clean_slab's_outermost_atom_A": 1.64, "most_displaced_atom_of_the_slab": "Ru, by 0.10 Å", "adatom's_Bader_charge_e": -0.35, "adatom's_Hirshfeld_moment_muB": 0.0, "change_in_the_work_function_eV": -0.31, "atoms_around_the_adatom_A": "Ru 0.00 0.00 0.00; Ti -1.48 -0.86 -1.58; Ru -0.08 1.61 -1.75; Ru 1.35 -0.88 -1.75; Ru 2.63 1.52 -1.77; Ru -2.79 1.51 -1.77; Ru -0.08 -3.17 -1.77; Ru -0.08 -0.05 -3.87"}}, "clean_surface": {"work_function_eV": {"r²SCAN+rVV10": 4.91, "PBEsol": 4.88, "RPBE": 4.56}, "top_layer's_d_band_centre_from_the_Fermi_level_eV": {"r²SCAN+rVV10": {"Ru": -1.41, "Ti": 1.0}}}, "free_atom": {"moment_muB": {"r²SCAN+rVV10": 4.0, "PBEsol": 4.0, "RPBE": 4.0}}, "run_times": ["r²SCAN+rVV10 relaxation of a bulk metal in the DFT code (2 atoms): 12 s on 8 vCPUs (AMD EPYC).", "r²SCAN+rVV10 relaxation of a clean slab (64 atoms): 421 s on 16 vCPUs (AMD EPYC).", "search for sites and paths on the learned potential PET-MAD-S v1.6.0 (65 atoms): 259 s on 8 vCPUs (Intel Xeon).", "r²SCAN+rVV10 single points that steer the search in the DFT code, 3 runs (65 atoms): 202 to 347 s each on 16 vCPUs (AMD EPYC).", "search for sites and paths on the learned potential PET-OMAD-S v1.0.0, corrected to the DFT points so far, 2 runs (65 atoms): 127 to 228 s each on 8 vCPUs (AMD EPYC).", "r²SCAN+rVV10 points that settle a minimum, and its search for lower states, in the DFT code, 2 runs (65 atoms): 866 to 1,235 s each on 16 vCPUs (AMD EPYC, Intel Xeon).", "r²SCAN+rVV10 points that settle a saddle, and its search for lower states, in the DFT code (65 atoms): 1,809 s on 16 vCPUs (Intel Xeon).", "r²SCAN+rVV10 single point of a clean slab, with the search for lower states, in the DFT code (64 atoms): 713 s on 16 vCPUs (AMD EPYC).", "r²SCAN+rVV10 states of a free atom in the DFT code (1 atoms): 40 s on 8 vCPUs (AMD EPYC).", "r²SCAN+rVV10 single points for the adatom's vibrations in the DFT code, 2 runs (65 atoms): 819 to 1,003 s each on 16 vCPUs (AMD EPYC).", "PBEsol relaxation of a bulk metal in the DFT code (2 atoms): 8 s on 8 vCPUs (AMD EPYC).", "PBEsol relaxation of a clean slab, 2 runs (64 atoms): 35 to 305 s each on 16 vCPUs (AMD EPYC).", "PBEsol single point of a clean slab, with the search for lower states, in the DFT code (64 atoms): 302 s on 16 vCPUs (AMD EPYC).", "PBEsol states of a free atom in the DFT code (1 atoms): 14 s on 8 vCPUs (AMD EPYC).", "PBEsol points that settle a minimum, and its search for lower states, in the DFT code, 2 runs (65 atoms): 344 to 374 s each on 16 vCPUs (AMD EPYC, Intel Xeon).", "PBEsol points that settle a saddle, and its search for lower states, in the DFT code (65 atoms): 442 s on 16 vCPUs (AMD EPYC).", "RPBE relaxation of a bulk metal in the DFT code (2 atoms): 8 s on 8 vCPUs (AMD EPYC).", "RPBE relaxation of a clean slab, 2 runs (64 atoms): 36 to 313 s each on 16 vCPUs (AMD EPYC).", "RPBE single point of a clean slab, with the search for lower states, in the DFT code (64 atoms): 292 s on 16 vCPUs (AMD EPYC).", "RPBE states of a free atom in the DFT code (1 atoms): 16 s on 8 vCPUs (AMD EPYC).", "RPBE points that settle a minimum, and its search for lower states, in the DFT code, 2 runs (65 atoms): 337 to 403 s each on 16 vCPUs (AMD EPYC).", "RPBE points that settle a saddle, and its search for lower states, in the DFT code (65 atoms): 576 s on 16 vCPUs (AMD EPYC)."]}